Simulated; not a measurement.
{"material": "amorphous Ge₂₈Te₄₇S₂₅", "family": "selector and phase-change alloys", "design": {"base": "Te", "second": "Ge", "second_percent": 28, "third": "S", "third_percent": 25, "fourth": null, "fourth_percent": 0}, "nominal_atomic_percent": {"Ge": 28.0, "S": 25.0, "Te": 47.0}, "method": "One cell of this glass, which learned potentials quenched from the melt and DFT then relaxed. One cell's values scatter about the glass's. The melts were cooled under a load, which was chosen to bring six trial glasses near their measured densities. So fast a quench leaves more disorder than a real glass has, and the composition may really crystallise or unmix. VASP then calculated the cells in r²SCAN+rVV10 at one k-point, without spin. A cell counts as relaxed if no force is over 0.15 eV/Å. A learned potential proposes how the ions follow a strain or a field, and directions in which it slides are pinned. That can leave one cell's modulus a fifth too high. The moduli are Voigt's averages, an upper bound. Neighbours are counted within 0.4 Å of the sum of their covalent radii but not across four-membered rings, and their means are over the atoms. The mean bond length averages each kind of bond's median. The formation energy is from the elements' crystals and molecules, whose runs had their own cutoff and k-meshes, with no correction. The electrons' responses are plain r²SCAN's. The spectrum is of independent electrons on a finer mesh, with the empty bands raised by HSE06's shift. Tauc's line is fitted where α is 100,000 to 400,000 per cm. The index is at 1550 nm, from that spectrum alone. The index leaves out the defects' absorption, below the Tauc gap or under 0.25 eV in r²SCAN. A nearly gapless cell's index can be a fifth from the others'.", "check_against_measurements": {"summary": "Against measurements on chalcogenide films and glasses, this method's mean error, and its root-mean-square error in a change, were: density 3% low and 4% (32 cases, and 1 with no value); Young's modulus 14% low and 20% (32 cases); index 7% high and 11% (18 cases); dielectric constant κ 4% high and 24% (8 cases, and 2 with no value); Tauc gap 22% low and 29% (27 cases). Over amorphous materials of all sorts, they were 1% high and 2% for 50 bond lengths, and 1% high and 13% for 53 coordination numbers. Between like materials the Tauc gap did no better than predicting no change. There were too few cases to judge dielectric constant κ. No formation energy or thermal conductivity was compared.", "properties": {"density": {"bar": "met", "least_change_taken_as_resolved": "10%"}, "Young's modulus": {"bar": "missed, with an error in a change of 20%, against a bar of 13% and 44% for predicting no change", "least_change_taken_as_resolved": "22%"}, "refractive index": {"bar": "missed, with an error in a change of 11%, against a bar of 3.5% and 22% for predicting no change", "least_change_taken_as_resolved": "13%"}, "mean bond length": {"bar": "missed, with an error in a change of 2.7% among films, against a bar of 2% and 22% for predicting no change", "least_change_taken_as_resolved": "4%"}, "mean coordination number": {"bar": "missed, with an error in a change of 13% (15% among films), against a bar of 10% and 69% for predicting no change", "least_change_taken_as_resolved": "17%"}}, "failed": {"Tauc gap, between like materials": "an error in a change of 29%, against a bar of 9% and 24% for predicting no change"}}, "atoms_in_the_cell": {"Ge": 28, "S": 25, "Te": 47}, "density_g_per_cm3": 4.649, "youngs_modulus_gpa": 20.69, "mean_coordination": 2.56, "mean_bond_length_angstrom": 2.515, "formation_energy_ev_per_atom": -0.067, "refractive_index": 3.325, "tauc_gap_ev": 0.873, "bulk_modulus_gpa": 16.414, "shear_modulus_gpa": 8.02, "hse06_gap_between_levels_at_gamma_ev": 1.233, "failures": ["It gave no response to a field. The electrons didn't reach self-consistency."], "structure_from_the_learned_potential": {"cubic_cell_side_angstrom": 14.585, "positions_angstrom": {"Ge": [[10.362, 7.679, 14.308], [6.386, 3.192, 1.03], [6.431, 0.079, 11.619], [14.386, 3.56, 3.374], [2.06, 11.171, 9.589], [8.348, 8.604, 2.664], [12.272, 12.432, 2.326], [12.594, 10.284, 14.133], [11.738, 1.568, 9.45], [4.323, 5.676, 0.069], [14.141, 13.378, 14.0], [3.41, 7.318, 9.771], [14.438, 0.341, 11.039], [5.456, 12.4, 2.641], [9.239, 3.982, 0.751], [2.634, 1.626, 5.465], [1.213, 10.549, 12.764], [13.887, 1.843, 6.629], [9.485, 13.265, 10.176], [12.777, 5.328, 1.049], [11.265, 8.724, 6.908], [4.992, 9.97, 3.226], [6.964, 11.169, 5.579], [7.05, 6.725, 12.408], [3.151, 3.594, 2.484], [10.072, 4.263, 6.098], [1.242, 4.48, 13.524], [7.91, 1.914, 9.054]], "S": [[1.544, 12.709, 13.255], [11.69, 7.253, 1.416], [8.662, 8.889, 0.417], [7.55, 4.945, 1.848], [8.15, 2.112, 0.159], [13.545, 2.449, 10.34], [10.926, 0.21, 11.029], [4.192, 5.567, 2.297], [7.831, 12.907, 11.688], [14.263, 13.178, 1.616], [1.975, 3.922, 4.362], [13.911, 0.868, 13.295], [5.128, 9.929, 5.441], [12.343, 0.449, 7.601], [12.412, 12.255, 13.128], [5.058, 3.736, 13.848], [2.288, 6.388, 14.092], [6.161, 8.152, 2.651], [0.25, 10.489, 10.755], [14.453, 5.719, 2.409], [0.073, 9.46, 14.322], [5.756, 7.283, 14.142], [11.78, 10.372, 1.612], [7.577, 1.976, 11.282], [11.462, 8.878, 12.787]], "Te": [[3.056, 13.305, 2.211], [8.758, 8.172, 6.301], [10.892, 14.505, 4.848], [6.299, 5.304, 10.411], [1.096, 13.086, 8.165], [7.804, 9.017, 11.592], [4.179, 11.655, 11.079], [1.55, 2.54, 0.689], [2.272, 11.954, 4.445], [12.797, 12.196, 4.823], [6.254, 13.608, 4.853], [8.712, 10.998, 3.584], [5.237, 14.536, 13.941], [3.181, 5.578, 7.617], [2.924, 9.328, 8.045], [4.427, 0.181, 9.83], [2.594, 1.149, 11.701], [10.005, 3.541, 8.898], [2.098, 7.636, 4.571], [0.283, 0.556, 4.648], [2.611, 9.297, 2.376], [3.551, 9.474, 12.66], [7.023, 12.77, 0.619], [0.913, 6.856, 10.719], [5.731, 2.654, 7.779], [5.454, 6.732, 6.556], [10.353, 14.152, 2.136], [11.661, 11.225, 7.549], [10.671, 10.939, 10.175], [5.118, 1.937, 2.901], [9.591, 6.694, 4.055], [9.01, 2.266, 4.761], [13.33, 5.05, 13.141], [14.026, 5.948, 8.472], [6.733, 7.875, 9.13], [1.53, 2.393, 7.827], [6.949, 4.333, 5.949], [7.726, 10.712, 7.982], [11.626, 7.144, 8.996], [2.072, 4.091, 11.084], [3.417, 13.353, 6.632], [0.39, 9.131, 6.085], [8.35, 14.152, 8.026], [12.624, 8.005, 4.847], [9.483, 5.493, 13.071], [12.932, 4.146, 5.86], [11.403, 3.347, 2.015]]}}, "structure_relaxed_by_dft": {"cubic_cell_side_angstrom": 14.666, "positions_angstrom": {"Ge": [[10.306, 7.655, 14.485], [6.562, 3.234, 0.984], [6.429, 0.1, 11.735], [14.487, 3.544, 3.15], [1.982, 11.402, 9.751], [8.305, 8.622, 2.842], [12.385, 12.337, 2.44], [12.615, 10.284, 14.254], [11.685, 1.722, 9.618], [4.49, 5.762, 0.039], [14.174, 13.364, 14.164], [3.751, 7.394, 9.706], [14.299, 0.338, 11.228], [5.4, 12.576, 2.668], [9.44, 3.963, 0.633], [2.489, 1.52, 5.472], [1.186, 10.583, 12.891], [13.786, 1.906, 6.652], [9.446, 13.423, 10.292], [12.913, 5.377, 0.941], [11.368, 9.141, 7.087], [4.964, 10.146, 3.279], [6.963, 11.451, 5.628], [7.0, 6.666, 12.401], [3.217, 3.64, 2.386], [10.08, 4.263, 6.103], [1.34, 4.585, 13.477], [7.963, 1.951, 9.088]], "S": [[1.5, 12.758, 13.367], [11.461, 6.982, 1.571], [8.711, 8.955, 0.582], [7.796, 4.904, 1.877], [8.288, 2.096, 0.124], [13.483, 2.503, 10.611], [10.863, 0.3, 11.155], [4.298, 5.607, 2.277], [7.792, 12.972, 11.774], [14.392, 12.954, 1.678], [1.992, 3.845, 4.246], [13.863, 0.794, 13.534], [5.28, 9.989, 5.499], [12.256, 0.6, 7.744], [12.446, 12.265, 13.255], [5.183, 3.799, 13.909], [2.486, 6.446, 14.019], [6.084, 8.34, 2.577], [0.226, 10.531, 10.859], [14.558, 5.74, 2.366], [0.028, 9.479, 14.437], [5.97, 7.362, 14.25], [11.723, 10.361, 1.617], [7.596, 1.973, 11.337], [11.458, 8.845, 12.97]], "Te": [[3.01, 13.536, 2.314], [8.756, 8.733, 6.617], [10.968, 0.007, 4.871], [5.919, 5.147, 10.678], [1.05, 13.323, 8.321], [8.192, 8.582, 11.255], [4.143, 11.764, 11.217], [1.577, 2.62, 0.585], [2.425, 12.05, 4.566], [13.303, 11.593, 4.81], [6.159, 13.819, 4.895], [8.69, 11.101, 3.654], [5.272, 0.137, 14.09], [3.437, 5.828, 7.5], [3.181, 9.709, 8.166], [4.362, 0.243, 9.998], [2.477, 1.076, 11.89], [10.016, 3.722, 9.015], [2.229, 7.714, 4.639], [0.054, 0.415, 4.787], [2.556, 9.436, 2.477], [3.519, 9.517, 12.746], [7.046, 13.053, 0.72], [1.165, 6.763, 10.42], [5.666, 2.61, 7.879], [5.817, 6.498, 6.224], [10.542, 14.124, 2.171], [11.891, 11.59, 7.812], [10.69, 11.134, 10.287], [5.16, 1.882, 2.695], [9.311, 6.705, 4.496], [9.076, 2.048, 5.007], [13.628, 5.578, 13.134], [14.158, 5.808, 8.287], [7.26, 7.038, 8.846], [1.354, 2.636, 7.728], [6.435, 3.863, 5.556], [7.685, 11.098, 8.062], [11.856, 7.232, 8.844], [2.083, 3.896, 11.072], [3.41, 13.513, 6.787], [0.961, 9.238, 6.514], [8.382, 14.223, 8.079], [12.477, 8.927, 4.738], [9.502, 5.525, 13.095], [12.784, 4.145, 5.696], [11.715, 3.113, 1.538]]}}, "run_times": ["melt and quench on a learned NEP in LAMMPS, and an anneal on PET-MAD-S 1.6, 6 runs (100 atoms): 782 to 1,679 s each on 4 vCPUs (AMD EPYC, Intel Xeon).", "r²SCAN+rVV10 relaxation in VASP, 6 runs (100 atoms): 668 to 4,033 s each on 16 vCPUs (AMD EPYC).", "r²SCAN response to a field in VASP, with no result, 2 runs: 8,132 to 12,681 s each on 16 vCPUs (AMD EPYC).", "r²SCAN+rVV10 elastic constants in VASP, 6 runs (100 atoms): 1,230 to 1,555 s each on 16 vCPUs (AMD EPYC, Intel Xeon).", "HSE06 levels in VASP, 4 runs (100 atoms): 163 to 272 s each on 16 vCPUs (AMD EPYC).", "r²SCAN optical spectrum in VASP, 4 runs (100 atoms): 901 to 1,140 s each on 16 vCPUs (AMD EPYC).", "r²SCAN response to a field in VASP, 2 runs (100 atoms): 3,683 to 4,173 s each on 16 vCPUs (AMD EPYC).", "r²SCAN+rVV10 force constants in VASP, 2 runs (100 atoms): 810 to 1,158 s each on 16 vCPUs (AMD EPYC)."]}